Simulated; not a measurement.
{"material": "amorphous Al₃₈La₃₁Hf₂₄Zr₇ oxide", "nominal_atomic_percent": {"Al": 14.31, "Hf": 9.04, "La": 11.68, "O": 62.34, "Zr": 2.64}, "how_its_cells_were_made": "The learned potential PET-MAD-S 1.6 cooled 6 melts of about 100 atoms (starting temperature 4200 to 4500 K) at 93 to 99 K/ps, with its pressure corrected to DFT's, to 45% of their starting temperature, and then to 300 K in a few ps. VASP, in r²SCAN+rVV10 without spin, then relaxed each glass's atoms and volume at 0 K. Springs kept the hot anions from pairing. So fast a quench leaves more disorder than a real glass has, and the composition may really crystallise or unmix.", "cell": "Number 1 of 6. One cell's values scatter about the glass's.", "atoms_in_the_cell": {"Al": 14, "Hf": 9, "La": 12, "O": 63, "Zr": 3}, "structure": {"method": "A learned potential's quench, last relaxed in r²SCAN+rVV10 by our DFT code.", "cubic_cell_side_angstrom": 10.977, "positions_angstrom": {"Al": [[2.81, 8.02, 1.39], [10.33, 10.77, 6.38], [0.77, 3.92, 7.67], [4.32, 6.01, 10.44], [10.59, 5.96, 9.75], [6.39, 1.92, 10.77], [4.74, 10.38, 6.02], [0.4, 5.83, 4.95], [4.83, 8.73, 3.8], [2.18, 4.09, 9.73], [2.07, 10.72, 7.44], [7.35, 1.17, 5.28], [6.16, 1.35, 2.67], [4.92, 10.24, 1.68]], "Hf": [[8.58, 5.92, 3.62], [6.33, 3.87, 5.87], [7.23, 4.72, 8.93], [3.19, 5.98, 4.24], [2.19, 7.05, 7.34], [10.66, 0.74, 1.82], [7.27, 10.48, 7.77], [7.91, 10.37, 10.78], [10.46, 7.92, 1.66]], "La": [[6.72, 7.25, 0.83], [10.27, 2.83, 4.85], [4.46, 1.99, 8.04], [10.0, 1.93, 9.45], [8.25, 9.33, 4.06], [1.35, 9.37, 4.47], [5.67, 7.4, 6.53], [9.25, 7.07, 6.96], [3.33, 2.23, 4.34], [0.97, 4.6, 1.87], [0.3, 9.46, 9.64], [2.78, 1.26, 0.43]], "O": [[3.66, 9.27, 5.11], [6.45, 3.22, 7.85], [0.88, 5.42, 6.8], [5.24, 9.88, 7.71], [4.86, 6.98, 3.97], [8.96, 5.73, 9.11], [2.2, 3.01, 8.33], [2.35, 3.54, 0.36], [0.35, 0.16, 7.83], [3.99, 7.67, 0.07], [6.03, 9.02, 2.39], [3.03, 5.53, 9.41], [9.29, 8.93, 0.23], [10.7, 6.82, 3.41], [9.72, 5.33, 5.31], [1.73, 9.03, 7.05], [1.61, 7.13, 5.19], [0.33, 0.56, 5.14], [8.49, 7.58, 2.37], [10.46, 2.86, 7.25], [5.73, 2.63, 3.93], [2.85, 10.71, 9.02], [10.42, 3.11, 0.54], [5.0, 5.45, 1.03], [6.37, 0.33, 1.02], [3.26, 0.53, 6.35], [7.6, 5.13, 1.82], [1.36, 4.47, 4.29], [0.5, 0.53, 10.9], [0.45, 4.45, 9.37], [7.24, 0.46, 3.71], [7.61, 8.58, 7.52], [1.37, 1.6, 2.47], [3.8, 4.3, 3.3], [6.01, 0.76, 6.32], [3.79, 7.79, 8.34], [8.99, 10.53, 9.03], [9.75, 4.32, 2.9], [7.96, 2.77, 5.47], [8.57, 0.23, 6.27], [4.41, 3.32, 6.08], [3.67, 6.12, 6.25], [6.74, 5.06, 4.23], [8.9, 0.99, 0.54], [7.06, 5.52, 7.0], [6.79, 0.72, 9.42], [5.93, 5.98, 9.66], [7.74, 3.21, 10.31], [3.53, 9.16, 2.54], [2.38, 6.65, 2.43], [10.52, 9.85, 2.65], [1.25, 8.6, 0.78], [0.37, 7.23, 8.76], [3.99, 10.28, 0.24], [10.17, 9.1, 5.79], [6.4, 9.05, 10.21], [6.03, 9.37, 5.1], [9.38, 1.83, 2.89], [4.45, 0.76, 2.62], [7.96, 7.31, 5.01], [10.67, 6.26, 0.49], [4.74, 2.3, 10.35], [6.57, 2.7, 1.54]], "Zr": [[8.72, 3.24, 1.47], [4.4, 9.27, 9.53], [5.73, 4.36, 2.56]]}}, "density": {"method": "The volume that VASP's r²SCAN+rVV10 gave after the learned potential's quench.", "known_error": "It was 4% from the measured density (root mean square) in 45 oxide glasses and dense films.", "g_per_cm3": 6.19}, "thermal_conductivity": {"method": "Calculated by the harmonic theory of Allen and Feldman, in r²SCAN+rVV10 without spin, by our plane-wave PAW DFT code. That relaxed the cell's atoms again at its volume, to 0.003 eV/Å, and found its force constants by perturbation theory, at 500 eV and Γ. They were interpolated to 4×4×4 wavevectors, with the long-ranged forces of the Born charges. A mode's diffusivity sums its couplings to the others by the heat flux, and we gave that sum's delta function a Gaussian's standard deviation of 1.1 meV, which is four spacings of the lower half of the modes. The modes have Bose–Einstein statistics, and the structure is frozen at every temperature. Anharmonicity, the long free paths of sound waves, any electrons' heat and a film's interfaces are left out.", "known_error": "It usually reads low, and it failed its check on films. For about 55 bulk oxide glasses at room temperature, it gave a median 0.8 of the measured value, and 0.65 to 1.1 for eight in ten. About a quarter of those were measured as diffusivities, which we multiplied by our own heat capacities. For 19 oxide and nitride films the median was 0.8 too, but that range was 0.5 to 1.6, and it predicted the changes between one laboratory's films no better than assuming none. In–Zn and In–Ga–Zn oxides read 0.45 to 0.75, and no oxide of Hf or Zr could be checked. Other temperatures are nearly unchecked, and the cold values can be much lower still, as Si₃N₄'s was at 100 K.", "at_300_k_w_per_m_k": 0.82, "along_x_y_and_z_at_300_k_w_per_m_k": [0.809, 0.788, 0.864], "by_temperature_w_per_m_k": {"100 K": 0.385, "150 K": 0.547, "200 K": 0.669, "250 K": 0.757, "300 K": 0.82, "400 K": 0.899, "500 K": 0.943, "600 K": 0.97}}, "dielectric_response": {"method": "Perturbation theory in r²SCAN+rVV10 by our DFT code, on a shifted 2×2×2 mesh, with the ions' part from the harmonic modes at Γ. One soft mode can dominate that part in a cell.", "known_error": "These weren't themselves checked against measurements. In 356 oxide cells both constants were a median 2% above those of a method in VASP, whose static constant erred by about 25% against measured oxides. That one was 1.6 to 1.8 times too high for five of nine films with much La or Zr, and only 0.4 to 0.6 of the four highest measured constants, those of Nb₂O₅, SrTa₂O₆, LaLuO₃ and a bismuth borate.", "electronic_dielectric_constant": 3.88, "static_dielectric_constant": 17.0, "mean_born_charges_e": {"Al": 2.82, "Hf": 4.67, "La": 4.14, "O": -2.31, "Zr": 4.74}}, "run_times": ["r²SCAN+rVV10 relaxation, perturbation theory with a field and Allen–Feldman sums in our DFT code (101 atoms): 706 s on 16 vCPUs (AMD EPYC)."]}